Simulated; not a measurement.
{"formula": "AgMgVO4", "space_group": "I-4", "property": "infrared spectrum", "method": {"name": "r²SCAN, from the harmonic vibrations at Γ and the Born charges", "program": "dft", "known_error": "In our tests of r²SCAN on 200 measured infrared and Raman lines of 41 crystals, half of the frequencies were within 1.6% and nine in ten within 7%, soft ones worst, but no intensity was compared with a measurement."}, "notes": ["By symmetry, the optical modes are 3A, seen in Raman spectra alone; and 5B + 5E, seen in both Raman and infrared spectra.", "Only a few kinds of bond are examined in naming a mode's motion, so it may also stretch others.", "The lines are at their harmonic, transverse frequencies. Stability away from Γ wasn't calculated. Intensities are areas, averaged over directions and for a mole of the formula as it's written. A relative one has the largest as 100, and is null where symmetry forbids the line. Brackets give the direction of the field that is absorbed. Only the main shares of the kinetic energy are given.", "The remaining notes are on the crystal's structure and ground state.", "r²SCAN puts Cu's and Ag's filled d levels too high, so such a compound's gap is typically 0.8 to 1.5 eV too narrow, and can close."], "caution": "The crystal's structure or ground state is in some doubt; see the notes after the results.", "values": {"infrared_active_lines": 10, "strongest_line_cm-1": 809, "its_intensity_km_per_mol": 1974, "total_intensity_km_per_mol": 4530, "highest_polar_longitudinal_frequency_cm-1": 914, "lines": [{"frequency_cm-1": 70, "symmetry": "B (∥ c)", "relative_intensity": 1, "raman_active": true, "kinetic_energy": "Ag 56%, O 20%"}, {"frequency_cm-1": 90, "symmetry": "E (⊥ c)", "relative_intensity": 2, "raman_active": true, "kinetic_energy": "Ag 44%, O 36%, V 17%"}, {"frequency_cm-1": 180, "symmetry": "E (⊥ c)", "relative_intensity": 0, "raman_active": true, "kinetic_energy": "O 72%", "motion": "turns VO₄ groups"}, {"frequency_cm-1": 298, "symmetry": "B (∥ c)", "relative_intensity": 15, "raman_active": true, "kinetic_energy": "Mg 49%, O 48%"}, {"frequency_cm-1": 314, "symmetry": "A", "relative_intensity": null, "raman_active": true, "kinetic_energy": "O 100%", "motion": "bends VO₄ groups"}, {"frequency_cm-1": 324, "symmetry": "E (⊥ c)", "relative_intensity": 11, "raman_active": true, "kinetic_energy": "O 43%, Mg 36%, V 20%"}, {"frequency_cm-1": 339, "symmetry": "B (∥ c)", "relative_intensity": 1, "raman_active": true, "kinetic_energy": "O 77%, V 23%", "motion": "bends VO₄ groups"}, {"frequency_cm-1": 368, "symmetry": "A", "relative_intensity": null, "raman_active": true, "kinetic_energy": "O 100%", "motion": "turns VO₄ groups"}, {"frequency_cm-1": 489, "symmetry": "B (∥ c)", "relative_intensity": 1, "raman_active": true, "kinetic_energy": "O 62%, Mg 31%", "motion": "bends VO₄ groups"}, {"frequency_cm-1": 500, "symmetry": "E (⊥ c)", "relative_intensity": 22, "raman_active": true, "kinetic_energy": "O 54%, Mg 38%", "motion": "stretches Mg–O"}, {"frequency_cm-1": 793, "symmetry": "B (∥ c)", "relative_intensity": 76, "raman_active": true, "kinetic_energy": "O 68%, V 32%", "motion": "stretches V–O antisymmetrically"}, {"frequency_cm-1": 809, "symmetry": "E (⊥ c)", "relative_intensity": 100, "raman_active": true, "kinetic_energy": "O 69%, V 31%", "motion": "stretches V–O antisymmetrically"}, {"frequency_cm-1": 859, "symmetry": "A", "relative_intensity": null, "raman_active": true, "kinetic_energy": "O 100%", "motion": "stretches V–O symmetrically"}]}, "structure": {"cell": {"a": 5.138, "c": 8.189}, "sites": [["Ag", "2a", 0, 0, 0], ["Mg", "2b", 0, 0, 0.5], ["V", "2c", 0, 0.5, 0.25], ["O", "8g", 0.157, 0.2772, 0.3706]], "relaxed_in": "r²SCAN", "starting_structure": "a calculated one from the Alexandria database"}, "ground_state": {"method": "r²SCAN", "program": "dft", "energy_above_hull_meV_per_atom": 62, "magnetic_order": "none"}, "notes_on_the_results": {"notes": ["The Born charges, as means over directions and each element's atoms, are 1.17 for Ag, 2.23 for Mg, 3.60 for V and −1.75 for O. A line's dipole needn't follow from the mean Born charges, since their principal values run from −3.27 to −0.78 for O.", "The remaining notes are on the crystal's structure and ground state.", "Another structure of this formula, one from the Materials Project in space group Pnma, lies 51 meV per atom below the crystal."]}, "run_times": {"this_property": ["r²SCAN DFPT Γ-point phonons, permittivity and Born charges with their ground state (7 atoms, 128 k-points, further k-points of its own for the field's response): 9 s on 16 vCPUs (AMD EPYC)."]}}